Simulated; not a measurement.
{"formula": "EuFeO3", "space_group": "Pnma", "property": "dielectric response", "method": {"name": "PBEsol+U (U = 8.8 eV on Eu and 3.5 eV on Fe) perturbation theory, at 0 K, in its magnetic order and averaged over that order's domains", "program": "dft", "known_error": "In our tests of PBEsol on magnetic insulators, nearly all with a U, the electronic permittivity was typically 17% above the measured one (17 crystals, whose mean errors ran from 5 to 40%), and the static one typically 15% off, mostly too high, and at worst by about 43% (19, many measured at room temperature)."}, "notes": ["The indices and the reflectance, at normal incidence, hold well below the gap and above the vibrations, and the polarisability is by Clausius and Mossotti's relation. A single permittivity is a mean over directions, and the single index and the reflectance follow from the mean electronic permittivity. The principal indices are listed lowest first, and the birefringence is their spread.", "Tensors have x along a and y in the plane of a and b, and a Born tensor is that of the atom at its site's listed position, with a row for each direction of the field. An element's sites are numbered in the structure's order.", "The listed frequencies are harmonic, at Γ and transverse, with each degenerate set given once. Stability away from Γ wasn't calculated.", "The remaining notes are on the crystal's structure and ground state.", "r²SCAN puts Eu's filled 4f levels too high, which narrows the gap of a compound of divalent Eu or closes it, and its volume can be 5% too small. It also binds trivalent Eu too weakly, by about 0.6 eV for each Eu atom beyond its usual error, in our test against measurement.", "Beside the open 4f shell of trivalent Ce, Eu or Yb, the gap in r²SCAN+U usually opens at the 4f levels, and was 4 to 8 times too narrow in our tests on five oxides.", "r²SCAN+U can choose the wrong magnetic order, or give one to a crystal that really has none."], "caution": "Some of these results are doubtful; see the notes after them.", "values": {"static_permittivity": 29.2, "electronic_permittivity": 6.61, "ionic_permittivity": 22.6, "refractive_index": 2.57, "principal_refractive_indices": [2.541, 2.57, 2.601], "birefringence": 0.06, "reflectance_below_the_gap": 0.193, "electronic_polarisability_Å3_per_formula_unit": 8.95, "static_permittivity_tensor": [[29.5, 0, 0], [0, 27.8, 0], [0, 0, 30.3]], "electronic_permittivity_tensor": [[6.76, 0, 0], [0, 6.45, 0], [0, 0, 6.6]], "born_charges_e": [{"site": "Eu", "mean": 4.02, "tensor": [[4.1, 0, 0.24], [0, 3.79, 0], [0.35, 0, 4.17]]}, {"site": "Fe", "mean": 4.11, "tensor": [[4.2, -0.13, -0.01], [-0.11, 4.06, -0.1], [0.22, 0.21, 4.05]]}, {"site": "O1", "mean": -2.72, "tensor": [[-2.2, 0, -0.4], [0, -3.31, 0], [-0.31, 0, -2.64]]}, {"site": "O2", "mean": -2.7, "tensor": [[-3.05, 0.16, 0.49], [0.2, -2.27, -0.02], [0.49, -0.06, -2.79]]}], "infrared_active_frequencies_cm-1": [99, 104, 156, 159, 167, 180, 225, 238, 256, 272, 279, 291, 295, 309, 320, 332, 334, 371, 402, 469, 477, 494, 511, 520, 524], "permittivity_that_each_adds": [0.06, 0.08, 2.91, 0.2, 2.27, 0.77, 3.05, 3.54, 1.6, 0.24, 1.1, 0.1, 2.06, 0.12, 0.01, 2.01, 0.43, 1.11, 0.27, 0.01, 0.02, 0.25, 0.0, 0.28, 0.11], "other_optical_frequencies_cm-1": [86, 106, 107, 126, 133, 148, 151, 154, 191, 225, 228, 234, 274, 291, 302, 316, 338, 341, 343, 380, 398, 404, 407, 439, 451, 455, 481, 504, 506, 580, 591, 624], "highest_polar_longitudinal_frequency_cm-1": 615}, "measured": ["Measured: highest zone-centre phonon 638.1 cm⁻¹ (powder, 80 K, Raman)."], "structure": {"cell": {"a": 5.565, "b": 7.716, "c": 5.412}, "sites": [["Eu", "4c", 0.0502, 0.25, 0.493], ["Fe", "4a", 0, 0, 0], ["O", "4c", 0.472, 0.25, 0.5895], ["O", "8d", 0.1944, 0.5448, 0.6938]], "relaxed_in": "r²SCAN+U (U = 2.5 eV on Fe)", "starting_structure": "a measured one from the Crystallography Open Database"}, "ground_state": {"method": "r²SCAN+U", "program": "dft", "energy_above_hull_meV_per_atom": 0, "magnetic_order": "ferrimagnetic"}, "notes_on_the_results": {"notes": ["In r²SCAN+U the gap is under 0.3 eV, so the crystal was relaxed again in PBEsol+U, with a U of 8.8 eV on Eu and 3.5 eV on Fe. These results are for that crystal, and the structure that is given is the one from which it began. The new cell is 1.0% smaller, and its gap on the k-mesh is 2.01 eV.", "Of the 22.6 that the ions add to the mean permittivity, 3.54 comes from the vibration at 238 cm⁻¹ (kinetic energy 57% Fe and 41% O), 3.05 from that at 225 cm⁻¹ (51% O and 48% Fe) and 2.91 from that at 156 cm⁻¹ (55% O, 27% Fe and 18% Eu). The polar vibrations' mean frequency, weighted by what each adds and taken over inverse squares, is 220 cm⁻¹.", "The lowest optical vibration's kinetic energy is 84% Eu, and the highest one's 100% O.", "The structure's symmetry forbids piezoelectricity.", "The remaining notes are on the crystal's structure and ground state.", "Its Eu has a moment of about 6 μB, which marks it as trivalent, or nearly so. The real trivalent ion has no moment in its ground state, since its orbital moment, which is left out here, cancels its spin. r²SCAN+U also puts its one empty majority-spin 4f level at or just above the Fermi level, which closes any real gap or makes it far too narrow."]}, "run_times": {"this_property": ["PBEsol+U single point, 4 runs (20 atoms, spin-polarised): from 11 s (24 k-points, light settings) to 19 s (36 k-points) on 4 vCPUs (AMD EPYC), summing to 60 s.", "PBEsol+U single point (20 atoms, 180 k-points, spin-polarised): 33 s on 16 vCPUs (AMD EPYC).", "PBEsol+U search for the lowest filling of the orbitals, 2 runs (20 atoms, 12 k-points, spin-polarised, light settings): 69 s to 3.6 min each on 4 vCPUs (AMD EPYC).", "PBEsol+U relaxation (20 atoms, 36 k-points, spin-polarised, 6 steps): 13 s on 16 vCPUs (AMD EPYC).", "PBEsol+U single point with band energies, 2 runs (20 atoms, 180 k-points, spin-polarised): 19 s (bands at 31 k-points) and 31 s (bands at 99 k-points) on 16 vCPUs (AMD EPYC).", "PBEsol+U DFPT Γ-point phonons, permittivity and Born charges with their ground state (20 atoms, 72 k-points, 288-point k-mesh for the field's response in a reduced basis, spin-polarised): 48 min on 16 vCPUs (AMD EPYC).", "Together these used 14 vCPU-hours."]}}